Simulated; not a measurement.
{"formula": "KGdSe4", "space_group": "P4/nbm", "property": "magnetic ordering temperature, exchange couplings and magnons", "method": {"name": "r²SCAN+rVV10 fit to collinear orders' energies, with a classical Monte Carlo", "program": "The DFT code and UppASD 6.0.2", "known_error": "Our tests had too few crystals with such spins to give its error."}, "notes": ["The couplings are from the energies of collinear orders, with the relaxed crystal held. 13 runs were made, in cells of up to 24 atoms. The k-meshes have 32 to 64 points.", "The Curie–Weiss temperature is much rougher than an ordering temperature, and can have the wrong sign where couplings compete.", "A coupling's neighbours are the number of such pairs that an atom of its first site has, on average.", "With the same couplings, quantum spins S would have mean-field and Curie–Weiss temperatures (S + 1)/S times as large as these classical ones.", "The model leaves out the spins' dipolar energy, which matters where they order at a few kelvin.", "The remaining notes are on the crystal's structure and ground state.", "r²SCAN+rVV10 can choose the wrong magnetic order, or give one to a crystal that really has none."], "caution": "Some of these results are doubtful; see the notes after them.", "structure": {"origin_choice": 2, "cell": {"a": 6.265, "c": 8.181}, "sites": [["K", "2a", 0.25, 0.25, 0], ["Gd", "2b", 0.25, 0.25, 0.5], ["Se", "8m", 0.1147, 0.8853, 0.2876]], "relaxed_in": "r²SCAN+rVV10", "starting_structure": "a calculated one, made by putting other elements into a structure from the Materials Project or the Crystallography Open Database and relaxing it with the learned potential PET-OMat"}, "values": {"neel_temperature_K": 2.1, "mean_field_temperature_K": 8.4, "curie_weiss_temperature_K": -16, "model_keeps_the_order": true, "magnon_bandwidth_meV": 0.57, "fastest_magnon_speed_km_per_s": 0.22, "mean_spins_with_what_they_induce_μB": {"Gd": 7.0}, "chief_couplings": [{"pair": "Gd–Gd", "distance_Å": 4.43, "neighbours": 4, "spins": "opposed", "J_meV": -0.79}, {"pair": "Gd–Gd", "distance_Å": 6.27, "neighbours": 4, "spins": "parallel", "J_meV": -0.21}, {"pair": "Gd–Gd", "distance_Å": 8.86, "neighbours": 4, "spins": "parallel", "J_meV": -0.04}]}, "ground_state": {"method": "r²SCAN+rVV10", "program": "dft", "energy_above_hull_meV_per_atom": 0, "magnetic_order": "antiferromagnetic"}, "notes_on_the_results": {"notes": ["They are fitted to E = −Σ J e·e over pairs of unit vectors, so a positive J favours parallel spins. There are 4 couplings, out to 8.9 Å, which take in those of longer bonds. Of the couplings, 1 is too small to tell from none, and taken as none. The fit misses the energies by 0.01 meV per spin, where those energies span 3.2 meV per spin.", "All of one atom's couplings add up to: Gd +2.16 meV. In such a sum each counts as positive where it favours this order. In the model, parallel spins lie 3.1 meV per spin above this order, with the structure held.", "In the model this order is stable against every small turn, so no spiral, canting or other order lies lower.", "In one direction its order has next to no stiffness, since its layers or chains are hardly coupled or since couplings cancel, and a lone layer or chain of such spins never quite orders. So the Monte Carlo's figure is only an estimate: the temperature at which the order spreads across the finite sample that was simulated, or across one of its layers. Whether and where the real crystal orders would depend on its anisotropy and on quantum fluctuations, which are left out. Couplings that oppose this order cancel 31% of those that favour it. The Monte Carlo's figure is sensitive to errors in that share.", "The magnons are from linear spin-wave theory without anisotropy. The long waves' speed in the slowest direction couldn't be settled.", "The remaining notes are on the crystal's structure and ground state.", "At its size, the gap in r²SCAN+rVV10 is typically 20 to 40% too narrow, by our tests, and can be under half the real one."]}, "run_times": {"this_property": ["r²SCAN+rVV10 single point, 2 runs (12 atoms, 64 k-points, spin-polarised): 30 to 38 s each on 4 vCPUs (Intel Xeon).", "r²SCAN+rVV10 single point, 11 runs (24 atoms, spin-polarised): from 7 s to 29 s (both of those: 32 k-points) on 16 vCPUs, summing to 3.7 min.", "UppASD, classical Heisenberg Monte Carlo temperature scan with the model's ground state and spin waves (2 spins and 12 couplings per cell, supercells of some thousands of spins): 37 s on 16 vCPUs (AMD EPYC).", "Together these used 73 vCPU-minutes."]}}